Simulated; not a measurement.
{"formula": "Sr2ZnAs2", "space_group": "Cmc2_1", "property": "Seebeck coefficient against doping and temperature", "of": {"carriers": "electrons"}, "method": {"name": "Boltzmann equation at a constant relaxation time, on HSE06's bands with spin–orbit coupling, as our own script fitted them to its levels and r²SCAN's", "program": "The DFT code and BoltzTraP2 26.3.1", "known_error": "In our tests on 16 doped crystals with gaps under 1 eV in r²SCAN, it missed 66 measured coefficients by 20 μV/K in the median, and nine in ten by under 70. Our checks add no k-points between the lines that a note describes, so a value can occasionally be off by several times what they show, above all where many bands cross near an edge, as in a supercell."}, "notes": ["Each mass is that of one parabolic band with as many electrons and the same conductivity or Seebeck coefficient.", "The values without an axis are for grains of all orientations side by side.", "While one sign of carrier conducts, the coefficient depends on how the relaxation time changes with energy, and not on its length. The second set of values has scattering in proportion to the density of states, which in doped crystals missed measurements by more, nearly always falling short, and sometimes had the wrong sign.", "Doping only moves the Fermi level in the static crystal's bands, which is crude at 10²¹ per cm³. Phonon drag and polarons are left out, and whether the crystal can be so doped or so heated isn't calculated."], "caution": "Some of these results are doubtful; see the notes after them.", "values": {"net_doping_per_cm3": [1e+18, 1e+19, 1e+20, 1e+21], "seebeck_coefficient_microvolt_per_K": {"300 K": [-254, -97, -59, null], "600 K": [-365, -191, -104, null], "900 K": [-458, -274, -146, null]}, "seebeck_coefficient_with_scattering_by_density_of_states_microvolt_per_K": {"300 K": [-202, -50, 12, null], "600 K": [-285, -104, 4, null], "900 K": [-348, -159, -23, null]}, "seebeck_coefficient_by_axis_microvolt_per_K": {"a": {"300 K": [-256, -103, -85, null], "600 K": [-392, -226, -138, null], "900 K": [-507, -324, -182, null]}, "b": {"300 K": [-249, -88, -5, null], "600 K": [-337, -154, -26, null], "900 K": [-399, -209, -60, null]}, "c": {"300 K": [-256, -100, -51, null], "600 K": [-364, -188, -91, null], "900 K": [-448, -262, -127, null]}}, "conductivity_over_relaxation_time_1e18_per_ohm_m_s": {"300 K": [0.17, 1.5, 9.0, null], "600 K": [0.14, 1.3, 8.5, null], "900 K": [0.11, 1.1, 7.9, null]}, "conductivity_over_relaxation_time_by_axis_1e18_per_ohm_m_s": {"a": {"300 K": [0.15, 1.3, 13, null], "600 K": [0.13, 1.3, 13, null], "900 K": [0.13, 1.3, 12, null]}, "b": {"300 K": [0.17, 1.4, 4.3, null], "600 K": [0.13, 1.1, 3.8, null], "900 K": [0.083, 0.73, 3.2, null]}, "c": {"300 K": [0.19, 1.8, 10, null], "600 K": [0.16, 1.5, 9.2, null], "900 K": [0.13, 1.2, 8.2, null]}}, "undoped_seebeck_coefficient_microvolt_per_K": {"600 K": -464, "900 K": -312}, "undoped_seebeck_coefficient_with_scattering_by_density_of_states_microvolt_per_K": {"600 K": -886, "900 K": -593}, "undoped_seebeck_coefficient_by_axis_microvolt_per_K": {"a": {"600 K": -140, "900 K": -182}, "b": {"600 K": -549, "900 K": -289}, "c": {"600 K": -784, "900 K": -503}}, "undoped_conductivity_over_relaxation_time_1e18_per_ohm_m_s": {"600 K": 4.7e-05, "900 K": 0.0034}, "undoped_conductivity_over_relaxation_time_by_axis_1e18_per_ohm_m_s": {"a": {"600 K": 5.5e-05, "900 K": 0.0044}, "b": {"600 K": 4e-05, "900 K": 0.0025}, "c": {"600 K": 4.5e-05, "900 K": 0.0033}}, "undoped_carriers_of_each_sign_per_cm3": {"600 K": 240000000000000.0, "900 K": 2.2e+16}, "fermi_level_above_the_conduction_band_bottom_eV": {"300 K": [-0.01, 0.1, 0.29, null], "600 K": [-0.08, 0.06, 0.27, null], "900 K": [-0.2, -0.01, 0.23, null]}, "conductivity_mass_in_electron_masses": {"300 K": [0.17, 0.19, 0.31, null], "600 K": [0.2, 0.22, 0.33, null], "900 K": [0.25, 0.27, 0.36, null]}, "seebeck_mass_in_electron_masses": {"300 K": [0.15, 0.16, 0.43, null], "600 K": [0.18, 0.21, 0.41, null], "900 K": [0.25, 0.28, 0.42, null]}, "highest_power_factor_over_relaxation_time_1e10_W_per_m_K2_s": {"300 K": 3.2, "600 K": 9.6, "900 K": 19}, "doping_at_that_power_factor_per_cm3": {"300 K": 1e+20, "600 K": 1e+20, "900 K": 5e+20}, "seebeck_coefficient_at_that_power_factor_microvolt_per_K": {"300 K": -57, "600 K": -92, "900 K": -83}, "with_a_coefficient_of_at_least_100_microvolt_per_K": {"highest_power_factor_over_relaxation_time_1e10_W_per_m_K2_s": {"300 K": 1.5, "600 K": 9.4, "900 K": 19}, "doping_at_that_power_factor_per_cm3": {"300 K": 5e+18, "600 K": 1e+20, "900 K": 3e+20}, "seebeck_coefficient_at_that_power_factor_microvolt_per_K": {"300 K": -136, "600 K": -101, "900 K": -101}}, "gap_of_these_bands_eV": 1.12}, "structure": {"cell": {"a": 4.323, "b": 16.443, "c": 7.539}, "sites": [["Sr", "4a", 0, 0.0326, 0], ["Sr", "4a", 0, 0.2065, 0.3288], ["Zn", "4a", 0, 0.4075, 0.1462], ["As", "4a", 0, 0.1659, 0.7259], ["As", "4a", 0, 0.4372, 0.7949]], "relaxed_in": "r²SCAN+rVV10", "starting_structure": "a calculated one from the Open Quantum Materials Database"}, "ground_state": {"method": "r²SCAN+rVV10", "program": "dft", "energy_above_hull_meV_per_atom": 5, "magnetic_order": "none"}, "notes_on_the_results": {"notes": ["The bands are r²SCAN's, corrected by a fit to HSE06's own levels at 42 k-points. Near the edges the fit misses a point that is left out of it by about 2 meV, on average.", "The bands have a gap of 1.12 eV, against a gap of 0.85 eV in r²SCAN with spin–orbit coupling.", "Within 0.3 eV of their bottom, the conduction bands have minima at Γ (one valley) and at the zone-boundary point k = (0, 1, 0) (one valley, 0.23 eV higher). Here k is in the reciprocal axes of the conventional cell. Valleys with a barrier of under 15 meV between them count as one. Where two bands cross, the interpolation can make the crossing look like a valley.", "The sums count the calculated bands' states within 1.2 eV of the band edges, with BoltzTraP2's limit on the Fermi function's argument (fd._FD_XMAX) set to 60. For the second set, our script finds the mean squared velocity at each energy in bins of 0.005 meV, on up to eight randomly shifted k-meshes.", "BoltzTraP2 interpolated the bands from 327 k-points that symmetry leaves distinct, and misses further points near the edges by about 1 meV. The crystal's lattice planes lie up to 8.2 Å apart, so each k-point near a band edge was put on a line of 16 across the zone, at right angles to those planes. As a check, the sums were repeated with lines of half as many, and with a Fourier series that is smoother from one line to the next, each time with other random shifts. That changes the given tables of Seebeck coefficients and conductivities by 1% or less, with a coefficient's size taken as at least 86 μV/K and at most 500.", "The undoped values hang on the gap, and the coefficient above all on the assumption that electrons and holes have the same relaxation time. At 600 and 900 K they hold only for a perfect crystal, since a real one's defects can outnumber so few carriers. At 300 K so few carriers cross the gap that they aren't given.", "A null Seebeck coefficient at one doping is where the Fermi level would lie over 0.5 eV beyond the gap, which wasn't calculated.", "The highest power factor is sought among the dopings of 10¹⁷ to 10²¹ per cm³ that give the coefficient the carriers' own sign, and leave the Fermi level within 0.5 eV of the gap. At 900 K it is still rising at one of those limits. At 300, 600 and 900 K its coefficient is under 100 μV/K in size, so the carriers' own conduction of heat would leave a poor thermoelectric.", "The remaining notes are on the crystal's structure and ground state.", "The crystal lies 5 meV per atom above another structure of this formula, one built by analogy with a form of Ba₂ZnAs₂, in space group Ibam.", "At its size, the gap in r²SCAN+rVV10 is typically 20 to 40% too narrow, by our tests, and can be under half the real one."]}, "run_times": {"this_property": ["r²SCAN single point, 2 runs (10 atoms): 11 s (40 k-points) and 16 s (160 k-points) on 4 vCPUs (AMD EPYC).", "r²SCAN single point with band energies (10 atoms, 80 k-points, bands at 130 k-points): 14 s on 16 vCPUs (AMD EPYC).", "r²SCAN single point with band energies (10 atoms, 80 k-points, bands at 5 k-points): 16 s on 4 vCPUs (AMD EPYC).", "r²SCAN+SOC single point with band energies, 6 runs (10 atoms, 80 k-points): from 16 s (bands at 4 k-points) to 46 s (bands at 61 k-points) on 16 vCPUs (AMD EPYC), summing to 2.9 min.", "Gaussian-process model of a hybrid's correction to the bands, 3 runs: 1 to 2 s each on 4 vCPUs (AMD EPYC), summing to 5 s.", "HSE06+SOC single point with band energies, 4 runs (10 atoms, 36 k-points, light settings): from 77 s (bands at 6 k-points) to 1.9 min (bands at 9 k-points) on 32 vCPUs (AMD EPYC), summing to 5.8 min.", "r²SCAN+SOC single point with band energies, 2 runs (10 atoms, 80 k-points, bands at 106 k-points): 44 to 66 s each on 16 vCPUs (Intel Xeon).", "BoltzTraP2, band interpolation and Boltzmann transport, 3 runs (10 atoms, 16 bands): from 19 s to 26 s (both of those: 327 irreducible k-points) on 4 vCPUs (AMD EPYC), summing to 68 s.", "BoltzTraP2, band interpolation and search for valleys (10 atoms, 16 bands, 121 irreducible k-points): 7 s on 4 vCPUs (AMD EPYC).", "Together these used 4.5 vCPU-hours."]}}